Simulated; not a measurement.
{"material": "amorphous Hf₇₃Sr₁₅Si₁₂ oxide", "family": "amorphous high-κ oxides", "design": {"base": "Hf", "second": "Sr", "second_percent": 15, "third": "Si", "third_percent": 12, "fourth": null, "fourth_percent": 0, "nitrogen": 0}, "nominal_atomic_percent": {"Hf": 25.61, "O": 64.91, "Si": 4.21, "Sr": 5.26}, "method": "The learned potential PET-MAD-S 1.6 cooled 6 melts of about 100 atoms (starting temperature 4300 to 4500 K) at 94 to 99 K/ps, with its pressure corrected to DFT's, to 45% of their starting temperature, and then to 300 K in a few ps. r²SCAN+rVV10 then relaxed each glass's atoms and volume at 0 K. Springs kept the hot anions from pairing. So fast a quench leaves more disorder than a real glass has, and the composition may really crystallise or unmix. VASP then calculated the cells in r²SCAN+rVV10 at one k-point, without spin. A cell counts as relaxed if no force is over 0.15 eV/Å. A learned potential proposes how the ions follow a strain or a field, and directions in which it slides are pinned. That can leave one cell's modulus a fifth too high. The moduli are Voigt's averages, an upper bound. Neighbours are counted within 1.32 times the cation's usual distance to its three nearest anions, and their means are over the cations. The mean bond length averages each kind of bond's median. The formation energy is from the elements' crystals and molecules, whose runs had their own cutoff and k-meshes, with no correction. The electrons' responses are plain r²SCAN's. The spectrum is of independent electrons on a finer mesh, with the empty bands raised by HSE06's shift. Tauc's line is fitted where α is 30,000 to 200,000 per cm, and no gap is given where it ends well below the cells' lowest transitions. The index is at 633 nm, from ε∞ in a finite field, with that spectrum's dispersion.", "check_against_measurements": {"summary": "Against measurements on dense films and bulk glasses of oxides and oxynitrides, this method's mean error, and its root-mean-square error in a change, were: density 1% low and 5% (45 cases); Young's modulus 18% low and 21% (29 cases); index 1% high and 3% (34 cases); dielectric constant κ 3% low and 37% (76 cases); Tauc gap 13% low and 23% (31 cases, and 1 with no value). Over amorphous materials of all sorts, they were 1% high and 2% for 50 bond lengths, and 1% high and 13% for 53 coordination numbers. No formation energy or thermal conductivity was compared.", "properties": {"density": {"bar": "met", "least_change_taken_as_resolved": "12%"}, "Young's modulus": {"bar": "missed, with an error in a change of 21% (23% among films), against a bar of 11% and 64% for predicting no change", "least_change_taken_as_resolved": "26%"}, "refractive index": {"bar": "missed, with an error in a change of 4.1% among films, against a bar of 3.5% and 19% for predicting no change", "least_change_taken_as_resolved": "7%"}, "dielectric constant κ": {"bar": "missed, with an error in a change of 37% (45% among films), against a bar of 15% and 90% for predicting no change", "least_change_taken_as_resolved": "57%"}, "Tauc gap": {"bar": "missed, with an error in a change of 23%, against a bar of 9% and 39% for predicting no change", "least_change_taken_as_resolved": "26%"}, "mean bond length": {"bar": "missed, with an error in a change of 2.7% among films, against a bar of 2% and 22% for predicting no change", "least_change_taken_as_resolved": "4%"}, "mean coordination number": {"bar": "missed, with an error in a change of 13% (15% among films), against a bar of 10% and 69% for predicting no change", "least_change_taken_as_resolved": "17%"}}}, "density_g_per_cm3": {"mean": 7.854, "standard_error": 0.07, "cells": 6}, "youngs_modulus_gpa": {"mean": 124.65, "standard_error": 5.646, "cells": 6}, "refractive_index": {"mean": 1.964, "standard_error": 0.008, "cells": 4}, "static_dielectric_constant": {"mean": 15.091, "standard_error": 0.08, "cells": 4}, "tauc_gap_ev": {"mean": 5.637, "standard_error": 0.013, "cells": 4}, "mean_coordination": {"mean": 6.18, "standard_error": 0.042, "cells": 6}, "mean_bond_length_angstrom": {"mean": 2.157, "standard_error": 0.007, "cells": 6}, "formation_energy_ev_per_atom": {"mean": -3.598, "standard_error": 0.005, "cells": 6}, "reuss_lower_bound_on_youngs_modulus_gpa": 114.027, "neighbours": {"Hf": {"O": {"number": 6.292, "median_distance_angstrom": 2.102}}, "O": {"Hf": {"number": 2.485, "median_distance_angstrom": 2.102}, "Si": {"number": 0.256, "median_distance_angstrom": 1.631}, "Sr": {"number": 0.603, "median_distance_angstrom": 2.605}}, "Si": {"O": {"number": 4.0, "median_distance_angstrom": 1.631}}, "Sr": {"O": {"number": 7.344, "median_distance_angstrom": 2.605}}}, "spectrum": {"note": "Near and below the gap it includes the defect states that so fast a quench leaves.", "photon_energy_ev": [4.6, 5.1, 5.6, 6.1, 6.6, 7.1, 7.6, 8.1, 8.6], "epsilon_2": [0.0, 0.0, 0.031, 0.28, 1.042, 2.309, 3.539, 4.318, 4.548]}, "notes_on_the_results": {"remarks": ["HSE06's highest filled and lowest empty levels at Γ, which may be a defect's, lie 5.37, 5.43, 5.52, 5.19 eV apart in the cells. It puts the six levels on each side of the gap 1.11 eV further apart, on average, than r²SCAN does.", "Tauc's line is fitted to the cells' mean r²SCAN spectrum of independent electrons, raised by that much, where α is 30,000 to 200,000 cm⁻¹. α first reaches 10,000 cm⁻¹ at 5.80 eV and 100,000 cm⁻¹ at 6.50 eV.", "The cells' own indices are 1.940, 1.971, 1.980, 1.963, and those cells' mean density is 7.824 g/cm³."]}, "run_times": ["melt and quench on the learned potential PET-MAD-S 1.6 (with VASP's single points, to correct its pressure), 6 runs (99 to 102 atoms): 7,387 to 12,648 s each on 4 vCPUs (AMD EPYC).", "r²SCAN+rVV10 relaxation in VASP, 6 runs (99 to 102 atoms): 317 to 5,409 s each on 16 vCPUs (AMD EPYC, Intel Xeon).", "r²SCAN response to a field in VASP, 4 runs (99 to 100 atoms): 1,386 to 3,095 s each on 16 vCPUs (AMD EPYC).", "r²SCAN+rVV10 force constants in VASP, 4 runs (99 to 100 atoms): 817 to 1,408 s each on 16 vCPUs (AMD EPYC).", "r²SCAN+rVV10 elastic constants in VASP, 6 runs (99 to 102 atoms): 1,274 to 2,106 s each on 16 vCPUs (AMD EPYC).", "HSE06 levels in VASP, 4 runs (99 to 100 atoms): 171 to 357 s each on 16 vCPUs (AMD EPYC, Intel Xeon).", "r²SCAN optical spectrum in VASP, 4 runs (99 to 100 atoms): 604 to 1,406 s each on 16 vCPUs (AMD EPYC, Intel Xeon)."]}